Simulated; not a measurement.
{"title": "Selective deposition: a molecule's loss from a full layer of BuPO₃H₂ [butylphosphonic acid] on amorphous MoO₃ with 4.1 OH per nm² (a model of molybdenum's native oxide), by heat", "notation": "A star marks what is bound to the surface. Where an atom or a bond is called the face's, it may be the layer's.", "scope": "Only a few sorts of loss were searched, and “the by-product” is whatever leaves the layer. The molecule's going back as it came isn't among them. A step that takes a proton of the face's was tried only for a molecule with one nearby. No other isomer of what leaves was searched.", "series": [{"series": "Selective deposition: a molecule's loss from a layer of BuPO₃H₂ [butylphosphonic acid] on each surface, by heat", "what_changes": "the surface"}, {"series": "Selective deposition: a molecule's loss from a layer of each inhibitor on amorphous MoO₃ with 4.1 OH per nm² (a model of molybdenum's native oxide), by heat", "what_changes": "the inhibitor"}], "method": {"slab": "The slab is a free film of fixed area, which a learned potential quenched from the melt, gave three split water molecules on top, and annealed. r²SCAN+rVV10 then relaxed it, and found no lower form in three anneals of 2 ps from 600 K. Its lower part is held, and its back is bare. It carries a layer of PC₄H₁₀O₃ from BuPO₃H₂, held by O–Mo bonds, in place of some of the face's OH (BuPO₃H₂ + OH* → PC₄H₁₀O₃* + H₂O), with 5 in the cell, or 3.4 per nm². Learned potentials proposed that packing, and it's full by our own criterion. For each sort of loss up to three molecules were tried, from the half that the potential finds better held (or the nearest pairs, for a disulfide), and the easiest is given. A weaker one may go sooner, and the last ones later. For this record DFT relaxed all but the 43 held atoms of the slab's 185 (Mo₂₄P₅C₂₀H₅₁O₈₅), in a periodic cell of 13.00 by 13.00 Å at 120° (1.46 nm²) that is 32.5 Å high.", "dft": "Plane-wave PAW DFT, with a cutoff of 540 eV (around which the plane waves fade out), the Γ point alone, Gaussian smearing of 0.01 eV and a dipole correction. Each gas is one molecule in a box, at the same cutoff. Structures were converged on r²SCAN+rVV10's own forces, to 0.03 eV/Å unless a doubt says otherwise, by our optimiser, in which a learned potential only chooses the next point. Each energy is then a single point with a search for lower electronic states, magnetic ones included. The values in HSE06-D3(BJ), optB88-vdW, rev-vdW-DF2 and ωB97M-V are such single points on r²SCAN+rVV10's structures, and not those methods' own minima or saddles.", "search_for_reactions": "The sorts of reaction were chosen by rule, from the molecule's groups and the face's sites. Each was searched with the potential PET-MAD (PET-MAD-S 1.6, learned from r²SCAN without spin), with D3(BJ) added, from many conformers at a few sites of each kind, by climbing from half-made bonds and by driving them. DFT followed the likeliest paths of the likeliest sorts, going by their tops and by how firmly their products are held. A product is its own path's, where one was joined, and a lower one may lie at another site. No barrier was searched for between the layer and a path's own start. A lower path, or another reaction altogether, may exist.", "warnings": "The optimiser's points go through the program's interface for dynamics, which can warn of a trajectory's energy whenever the search jumps to an unrelated structure. A real change of electronic state at a given structure shows against its single point, and is then listed as a doubt.", "states": "All of these are r²SCAN+rVV10's, unless a key names another method. An atom's number is its place in the cell, and a bonded neighbour is any atom within about 1.3 times the sum of the covalent radii, which at a saddle can be a mere contact. A slab's gap and edges are those of the whole thin slab at its k-points, surface states and underside included, so they aren't the material's own. Where a molecule has no bound empty level, its LUMO is a state of its box. The dipole is the whole cell's, and is positive where its positive end is on top. Positions are those of the molecule and the atoms that hold it, with the vacuum along +z."}, "known_errors": ["This method's transition states missed our check against measurements: r²SCAN+rVV10 put 18 of 19, mostly of small molecules on silicon and metals, lower against the gas than experiments do, and was off by 0.38 eV on average (76% of their mean size, or 3.7 decades in a rate at 250 °C), and rev-vdW-DF2 by 0.30 eV (59%). A second check judged r²SCAN+rVV10's mean errors by pass marks that we fixed beforehand. Its measurements are mostly of small molecules, and its desorptions mostly of weakly bound ones, near 200 K. The 55 free-energy barriers to desorption from metals were 22% off, mostly too high, which passes, but is no better than guessing one value for all (rev-vdW-DF2 was 30% off, mostly too low, and misses). Without Au and Ag r²SCAN+rVV10's error is 32%, which would miss. The 31 on bare oxides and graphite were 18% off, which passes (rev-vdW-DF2 was 29% off, and misses). The 20 prefactors of desorption were 1.5 decades off, mostly too high, which only just passes, but is no better than guessing one value for all. The 16 free-energy barriers to a first reaction on metals were 26% off, mostly too low, which misses (rev-vdW-DF2 was 26% off, mostly too low, and misses). The 14 free-energy barriers to a layer's decomposition on metals were 51% off, mostly too high, which misses, and is no better than guessing one value for all (rev-vdW-DF2 was 50% off, and misses). The worst was four times too high, in a perfect layer that left its fragments no free site, and 3 more layers gave no value. The 10 chances that a precursor reacts at a collision were 4.2 decades off, too high in 8, which misses, and is no better than guessing one value for all (rev-vdW-DF2 was 4.0 decades off, too high in 8, and misses). About half of those references are our estimates from the dose that saturates a face, whereas the calculation is for its best site. The 12 chances that H₂ or CH₄ reacts at a collision with a metal were 1.6 decades off, too high in 12, which passes (rev-vdW-DF2 was 1.0 decades off, too high in 10, and passes). The 43 full layers' densities were 27% off, which misses. On metals the outcome was right for 42 of 43 molecules that react on heating, and 18 of 27 that leave whole, which misses. Another 5 of its slowest cases hadn't ended. No rate was checked for a precursor of Mo, Ru or Hf, on a native oxide, or for any precursor on a layer.", "Outside the rates, energies are electronic ones, extrapolated to no smearing, with no zero-point, thermal or entropy terms and no spin–orbit coupling. They hold for this slab and coverage, and the slab's size wasn't varied for this case.", "The layer is one small, perfect patch, and its neighbours' rearranging adds noise to every energy. A molecule beside a gap, a step or an earlier loss may go much sooner. One that has made further bonds to the face or to its neighbours, which this layer leaves out, may go much later.", "These are calculated steps on ideal slabs, and no forecast of whether or where a film grows, even where the methods agree. A rule that we built on such steps called 22 of 50 published cases of selective deposition rightly (44%), where always saying “no selectivity” gets 25."], "doubts": ["This is one patch of 1.5 nm² of one glass, whose sites differ from each other and from other patches'. It has a hollow about 5 Å deep. All of its Mo is Mo(VI), where a real native oxide has lower oxides and the metal beneath it, which can take or give electrons.", "Some of these results are doubtful; see the notes after them."], "reactions": [{"sort": "desorption of a molecule that has taken a proton back", "equation": "BuPO₃H₂* → BuPO₃H₂", "reacting_bonds": {"where_the_product's_search_began": "from its site, for the second molecule that was tried", "bonds_to_break": ["O173–Mo16"]}, "outcome": "No path for this step was found, so the barrier is unknown. The search ended thus: “The search hadn't ended after 540 DFT calculations.” The product is the lowest that a separate search with the potential found, relaxed by DFT. The molecule has only to desorb, and the structure that would stand in for its top lies far below the products, so the step is taken to be uphill all the way.", "values": [{"quantity": "reaction energy with the by-product in the gas, from the surface before it", "eV": {"r²SCAN+rVV10": 2.48, "HSE06-D3(BJ)": 2.1, "optB88-vdW": 2.41, "rev-vdW-DF2": 2.17, "ωB97M-V": 2.35}, "agreement": "The slab's 5 methods with dispersion agree on the sign, and span 0.38 eV, or 15% of r²SCAN+rVV10's value."}], "notes": ["HSE06-D3(BJ)'s values are less sure, since the program warned of the surface before the step and the surface after the step (dispersion reference change)."], "states": [{"state": "the surface after the step", "is": "a minimum", "bonded_neighbours_Å": {"Mo16": "O13 1.69, O25 1.72, O94 1.83, O101 2.05, O19 2.15"}, "bader_charges_e": {"Mo16": 2.76}, "gap_eV": {"r²SCAN+rVV10": 1.26, "HSE06-D3(BJ)": 2.18}, "band_edges_from_the_vacuum_eV": {"r²SCAN+rVV10": {"highest_filled": -6.9, "lowest_empty": -5.64}, "HSE06-D3(BJ)": {"highest_filled": -7.63, "lowest_empty": -5.46}}, "dipole_e_Å": 0.64}, {"state": "the leaving gas", "is": "a molecule of PC₄H₁₁O₃", "bonded_neighbours_Å": {"O173": "P172 1.47"}, "bader_charges_e": {"O173": -1.54}, "homo_lumo_gap_eV": {"r²SCAN+rVV10": 6.81, "HSE06-D3(BJ)": 7.37}}], "positions_Å": {"the surface after the step": "O13 -1.45 7.36 17.05; Mo16 -2.56 7.73 15.82; O19 -4.33 8.54 14.92; O25 -1.61 7.99 14.42; O94 -3.36 6.09 15.63; O101 -2.75 9.57 16.68"}}], "rates": {"about": "Rates are by transition-state theory, from each named method's energies on r²SCAN+rVV10's structures, with a value for each temperature. The spread is the range of the methods' logarithms. rev-vdW-DF2 and optB88-vdW are close kin, so their agreement shows little. Gases are ideal, with their translation, rigid rotation, symmetry number and spin. Calculated vibrations are r²SCAN+rVV10's harmonic ones, of the whole molecule and of the surface's light atoms that it engages. A small imaginary one counts as real, and any under 50 cm⁻¹ is raised to that. Every site is taken to cover 0.2 nm², to match the calculated one, to ignore its neighbours and to trap each molecule that strikes it while it's empty. Desorption follows from that by detailed balance. “At once” marks a constant over kT/h, about 10¹³ s⁻¹, where this theory fails and no spread is given. A reaction's rate is how fast an unreacted site is converted for good, if that were its only reaction. A layer's group that leaves as a molecule counts as lost only once it's in the gas. Tunnelling, other conformers and a weakly bound molecule's free gliding are left out, so the spread isn't the whole error. These are single steps on an ideal face, and not rates of growth.", "celsius": [150, 250, 350, 450], "reactions": [{"equation": "BuPO₃H₂* → BuPO₃H₂", "note": "Its energy is taken to rise all the way to its products, with no transition state.", "vibrations": "calculated", "log10_rate_per_site_per_second": {"r²SCAN+rVV10": [-8.6, -3.0, 0.9, 3.6], "rev-vdW-DF2": [-5.0, 0.0, 3.3, 5.7], "optB88-vdW": [-7.8, -2.3, 1.4, 4.1], "HSE06-D3(BJ)": [-4.1, 0.7, 3.9, 6.3], "ωB97M-V": [-7.1, -1.7, 1.9, 4.5], "spread": [4.5, 3.7, 3.0, 2.7]}}]}, "notes_on_the_results": {"doubts": ["The layer is crowded, in that its weakest molecule gains 0.4 eV less than a lone one in r²SCAN+rVV10. Any one molecule's loss can relieve that, so a fast loss may only thin the layer.", "D3's coefficients for Mo switch near these structures, by a step of about 0.18 eV for each such atom, so HSE06-D3(BJ)'s values are less sure."]}, "run_times": ["r²SCAN+rVV10 relaxation, with the learned potential PET-MAD choosing the steps, 2 runs (166 to 185 atoms): 220 to 302 s each on 16 vCPUs (AMD EPYC).", "r²SCAN+rVV10 single point, with a search for lower electronic states, 4 runs (166 to 185 atoms): 240 to 843 s each on 16 vCPUs (AMD EPYC, Intel Xeon).", "search for the step's paths with the learned potential PET-MAD and D3(BJ) (185 atoms): 2,852 s on 32 vCPUs (AMD EPYC).", "r²SCAN+rVV10 search for saddles and their ends in the DFT code, with the learned potential PET-MAD choosing the steps (185 atoms): 24,803 s on 16 vCPUs (Intel Xeon).", "search for the lowest product with the learned potential PET-MAD and D3(BJ) (185 atoms): 1,015 s on 32 vCPUs (AMD EPYC).", "r²SCAN+rVV10 relaxation of a molecule in the DFT code, with the learned potential PET-MAD choosing the steps (19 atoms): 41 s on 8 vCPUs (AMD EPYC).", "r²SCAN+rVV10 single point of a molecule in the DFT code, with a search for lower electronic states (19 atoms): 48 s on 8 vCPUs (AMD EPYC).", "r²SCAN+rVV10 search near a path's top in the DFT code, with the learned potential PET-MAD choosing the steps (185 atoms): 643 s on 16 vCPUs (AMD EPYC).", "rev-vdW-DF2 single point, with a search for lower electronic states, 3 runs (166 to 185 atoms): 146 to 248 s each on 16 vCPUs (Intel Xeon).", "optB88-vdW single point, with a search for lower electronic states, 3 runs (166 to 185 atoms): 65 to 291 s each on 16 vCPUs (AMD EPYC, Intel Xeon).", "HSE06-D3(BJ) single point, with a search for lower electronic states, 3 runs (166 to 185 atoms): 677 to 1,259 s each on 16 vCPUs (AMD EPYC, Intel Xeon).", "rev-vdW-DF2 single point of a molecule in the DFT code, with a search for lower electronic states (19 atoms): 41 s on 8 vCPUs (AMD EPYC).", "optB88-vdW single point of a molecule in the DFT code, with a search for lower electronic states (19 atoms): 41 s on 8 vCPUs (AMD EPYC).", "HSE06-D3(BJ) single point of a molecule in the DFT code, with a search for lower electronic states (19 atoms): 76 s on 16 vCPUs (Intel Xeon).", "ωB97M-V single point of a molecule in the DFT code, with a search for lower electronic states (19 atoms): 70 s on 16 vCPUs (AMD EPYC).", "ωB97M-V single point, with a search for lower electronic states, 2 runs (166 to 185 atoms): 4,336 to 7,684 s each on 16 vCPUs (Intel Xeon).", "r²SCAN+rVV10 force constants by finite differences in the DFT code (19 atoms): 2,233 s on 8 vCPUs (Intel Xeon).", "r²SCAN+rVV10 force constants by finite differences in the DFT code, 2 runs (185 atoms): 873 to 2,922 s each on 16 vCPUs (AMD EPYC, Intel Xeon)."]}